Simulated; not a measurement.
{"formula": "GaUBr6", "space_group": "C2/m", "property": "refractive index and optical absorption", "method": {"name": "r²SCAN+rVV10 by independent particles, moved to HSE06's gap, without excitons, local fields, phonons or spin–orbit coupling", "program": "dft", "known_error": "We have no test on magnets, and in our tests on 54 other crystals with direct gaps over 1.2 eV, it missed the refractive index measured below the gap by 3% on average."}, "notes": ["Spin–orbit coupling, which is left out, splits a partly filled f shell, and may change the gap and this spectrum markedly.", "The onsets share the error of HSE06's gap. We have no test on such magnets, and in our tests on four magnetic dioxides of actinides HSE06 missed the measured gap by 0.3 eV on average.", "The remaining notes are on the crystal's structure and ground state.", "A partly filled 5f shell has several states in r²SCAN, and a calculation can end in one that is up to 0.1 eV per atom above the lowest, with another gap and another ranking of the magnetic orders.", "The ground state's moments on uranium are the spins alone, without the orbital moments that spin–orbit coupling brings. The real moments on uranium, and their order, may be quite different, or they may vanish.", "r²SCAN puts the filled 5f levels of uranium too high and the empty ones too low, so the real gap may be much wider than r²SCAN's, as it was by 1.5 to 2 eV in our tests of three dioxides.", "r²SCAN+rVV10 can choose the wrong magnetic order, or give one to a crystal that really has none."], "values": {"refractive_index_at_long_wavelengths": 2.34, "electronic_permittivity": 5.49, "refractive_index_at_589_nm": 1.9, "refractive_index_at_589_nm_by_polarisation": {"at 18° from c": 1.45, "at 9° from b": 2.22, "at 35° from a": 2.52}, "birefringence_at_long_wavelengths": 0.49, "birefringence_at_589_nm": 1.062, "abbe_number": null, "onset_of_direct_absorption_at_1_per_μm_eV": 1.56, "onset_above_band_gap_eV": 0.03, "onset_of_direct_absorption_at_10_per_μm_eV": 1.7, "direct_absorption_at_589_nm_per_μm": 22, "efficiency_of_an_ideal_solar_cell_0.5_μm_thick_by_direct_absorption_percent": 30.6}, "structure": {"cell": {"a": 7.138, "b": 11.371, "c": 6.979, "beta": 105.84}, "sites": [["Ga", "2a", 0, 0, 0], ["U", "2d", 0, 0.5, 0.5], ["Br", "4i", 0.2442, 0, 0.7196], ["Br", "8j", 0.2165, 0.3364, 0.7431]], "relaxed_in": "r²SCAN+rVV10", "starting_structure": "a calculated one from the Alexandria database"}, "ground_state": {"method": "r²SCAN+rVV10", "program": "dft", "energy_above_hull_meV_per_atom": 139, "magnetic_order": "antiferromagnetic"}, "notes_on_the_results": {"notes": ["Every transition is moved up by 0.56 eV, which makes the least direct gap 1.54 eV, as in HSE06. That is also its band gap, to within 0.02 eV.", "The transition across r²SCAN+rVV10's least direct gap is forbidden or nearly so: its Kane energy 2|p|²/m is under 0.01 eV. The first transition at that point whose mean Kane energy is 1 eV or more lies 2.89 eV higher.", "Some polarisation reaches 1 per μm at 1.54 eV, and at 2.21 eV all of them do, a spread of 0.66 eV. The first polarisation lies at 34° from c and the last at 5° from b, 87° apart.", "Up to 9 eV, the mean ε₂, smoothed by 0.1 eV, has 6 peaks, of which the lowest in energy and the most prominent are 5.2 at 1.9 eV, 2.9 at 3.3 eV, 4.2 at 5.2 eV and 4.9 at 6.6 eV.", "Light of 589 nm lies above the direct gap, so the index there is the real part of a complex one, which we haven't tested and which can change fast with the wavelength. The mean index doesn't rise from 656 nm to 486, where it is 2.41 and 2.11, so it has no Abbe number.", "Sunlight (AM1.5G) offers 28.0 mA/cm² above the band gap of 1.53 eV, of which a film 500 nm thick on a mirror, with no reflection at its front, absorbs 27.0. With only the radiative loss of a perfect absorber with that gap, a film's efficiency would be 30.6%.", "In a magnet one shift for all transitions is crude, and those within an ion's own shell, which colour many such crystals, are missing. Local fields would lower the index and the absorption most for light polarised perpendicular to its layers. In our tests on four layered semiconductors, that index less the one within the layers was 0.2 to 0.6 too high, so a large birefringence may be half the real one, and a small one many times too small or of the wrong sign. With uranium, spin–orbit coupling could lower the edge by anything from almost nothing to about 1.2 eV, and no value from this spectrum is corrected for that. If p, d or f levels of uranium form a band edge, spin–orbit coupling mixes them, which can brighten a weak or forbidden transition, though not one that parity forbids, and can shrink the spread between polarisations. r²SCAN+rVV10 misplaces the f levels of uranium, so the transitions from or to them are unreliable."]}, "run_times": {"this_property": ["HSE06 single point with band energies (16 atoms, 18 k-points, bands at 9 k-points, spin-polarised): 8.4 min on 32 vCPUs (Intel Xeon).", "PBEsol+U single point, 2 runs (16 atoms, 6 k-points, spin-polarised): 12 to 33 s each on 4 vCPUs (Intel Xeon).", "PBEsol+U search for the lowest filling of the orbitals (16 atoms, 6 k-points, spin-polarised, light settings): 7.0 min on 4 vCPUs (Intel Xeon).", "HSE06 single point with band energies, with its SCF unconverged, 2 runs (16 atoms, 18 k-points, bands at 9 k-points, spin-polarised): 2.0 to 5.3 min each on 32 vCPUs (Intel Xeon).", "r²SCAN+rVV10 single point with independent-particle optics, 2 runs (16 atoms, 90 k-points, spin-polarised): 82 s (1 k-point for the optics, 51 empty bands) and 23 min (118 empty bands, k·p interpolation between the k-points) on 16 vCPUs (Intel Xeon).", "Together these used 15 vCPU-hours."]}}